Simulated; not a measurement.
{"formula": "NiTe6O13", "space_group": "R-3", "property": "effective masses", "method": {"name": "r²SCAN+U without spin–orbit coupling or phonons, as the bare bands' conductivity masses, averaged over each edge's carriers at 300 K", "program": "The DFT code and BoltzTraP2 26.3.1"}, "notes": ["A carrier's mass is the harmonic mean over directions.", "The distance to the next band is the least at one k-point, among the states within 0.1 eV of the edge.", "Spin–orbit coupling on its heavy atoms can change the masses markedly.", "The moments are held in their order, which a real crystal may have lost at 300 K. Another order, even of nearly the same energy, can halve or double a heavy mass.", "These masses can depend strongly on the U, and with the same U two codes differed by a quarter in one of our tests. Real carriers in such a crystal may hop as small polarons, which are left out.", "Coordinates of k are in the reciprocal axes of the conventional cell.", "The remaining notes are on the crystal's structure and ground state.", "In our tests on oxides of divalent Mn or Ni, the gap in r²SCAN with a U was mostly too narrow, by up to 1.8 eV.", "r²SCAN+U can choose the wrong magnetic order, or give one to a crystal that really has none."], "caution": "Some of these results are doubtful; see the notes after them.", "structure": {"cell": {"a": 10.181, "c": 19.047}, "sites": [["Ni", "6c", 0, 0, 0.243], ["Te", "18f", 0.0637, 0.2331, 0.9089], ["Te", "18f", 0.0829, 0.238, 0.4047], ["O", "6c", 0, 0, 0.4127], ["O", "18f", 0.0028, 0.2528, 0.5523], ["O", "18f", 0.0551, 0.1936, 0.8127], ["O", "18f", 0.0554, 0.1833, 0.0698], ["O", "18f", 0.0932, 0.8894, 0.3066]], "relaxed_in": "r²SCAN+U (U = 2.4 eV on Ni)", "starting_structure": "a measured one from the Crystallography Open Database"}, "values": {"electron_mass_mₑ": 5.2, "electron_masses_by_direction_mₑ": {"in the ab plane": 4.4, "along c": 8.4}, "electron_density_of_states_mass_mₑ": 11, "effective_density_of_conduction_states_at_300_K_per_cm3": 8.9e+20, "conduction_bottom_at": "near k = (0.55, −0.44, 0.27)", "distance_to_the_next_conduction_band_of_its_spin_eV": 0.02, "hole_mass_mₑ": 4.8, "hole_masses_by_direction_mₑ": {"in the ab plane": 4.2, "along c": 6.4}, "hole_density_of_states_mass_mₑ": 9.3, "effective_density_of_valence_states_at_300_K_per_cm3": 7.2e+20, "valence_top_at": "near k = (0.41, 0.17, 0.51)", "distance_to_the_next_valence_band_of_its_spin_eV": 0.0}, "ground_state": {"method": "r²SCAN+U", "program": "dft", "energy_above_hull_meV_per_atom": 7, "magnetic_order": "antiferromagnetic"}, "notes_on_the_results": {"notes": ["HSE06 puts the conduction bottom at zone-boundary point k = (0, 0, 1.5), so the electrons' masses may differ from these."], "on_the_method": {"known_error": "We have no test on magnets or on bands as narrow as its electrons' and holes', whose masses depend strongly on the functional and the U, and whose real carriers often hop as small polarons."}}, "run_times": {"this_property": ["r²SCAN+U single point with band energies, 9 runs (40 atoms, 80 k-points, spin-polarised): from 67 s (bands at 2 k-points) to 7.6 min (bands at 268 k-points) on 16 vCPUs (AMD EPYC), summing to 37 min.", "BoltzTraP2, band interpolation and Boltzmann transport (40 atoms, 20 bands, 477 irreducible k-points): 20 s on 4 vCPUs (Intel Xeon).", "Together these used 9.9 vCPU-hours."]}}